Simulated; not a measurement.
{"title": "The residual resistivity of Al3Sc (L12) with a long-range order of 0.74", "composition, at.%": {"Sc": 25.0, "Al": 75.0}, "the perfect crystal": "Al3Sc (L12), Pm-3m (221)", "series": ["The residual resistivity of Al3Sc (L12) as it loses its order", "The residual resistivity of aluminides with a long-range order of about 0.75"], "method": "The Kubo–Greenwood formula, summed by our own script on the levels and velocities of plane-wave PAW DFT in VASP 6.6.1, in r²SCAN, PBEsol and LDA, all on structures that PBEsol relaxed at 400 eV on 2×2×2 k-points. Each method has one self-consistent run on each cell, on 8 other inequivalent k-points, at 400 eV, with a Gaussian smearing of 0.1 eV and the PBE PAW datasets Al and Sc_sv. The runs have no spin, and no moments were tried. A periodic cell conducts perfectly by itself, so each one's conductivity, as a mean over directions, was summed with an added scattering rate η of 0.1 to 0.5 eV (a Lorentzian's half width), and fitted to 1/(ρ + aη) + cη. The result is the cells' mean ρ, and the extrapolation is our own. The atoms are at rest, so it leaves out phonons, as well as grain boundaries, surfaces, spin–orbit coupling and localisation beyond the cell.", "structures found by": "Three supercells of different shapes each had 52 Sc and 156 Al sites. In each, 10 random atoms of each element swapped places. The long-range order is 1 less the shares of each element's sites that hold the other, so that 0 is random. Each cell was shaken and relaxed on the learned potential PET-MAD, and PBEsol then relaxed its atoms and its cell. The disorder is frozen in, and wasn't annealed. We didn't calculate whether the crystal would hold so much, or would hold it in this form, so a real film may instead have other defects, clusters or a second phase.", "our tests": "We compared about 680 of our results with about 3 defects for each 100 sites, in PBEsol, with the dilute limit by another method and program, which they needn't match exactly. In hosts with ample carriers, about 530 defects with no spin gave a median of 0.99 times that limit, with four fifths between 0.78 and 1.22 times, and all between 0.3 and 2.5. Another 70 weak scatterers, whose limit is under 5 µΩ·cm, gave 0.8 to 2.3 times, and 34 that were run with spin 0.2 to 1.9. In semimetals and other hosts with few carriers, 46 gave 0.1 to 3.3 times. That leaves out the cases that we call unresolved and ten whose guests lay in another place, and no larger amount was compared. The functionals share these errors, so their spread is no bound on them.", "lab check": "This method narrowly passed its lab check on crystals. r²SCAN (or PBEsol, for three with moments) was off by a factor of 1.32 on average, where our limit for passing is 1.35, against the measured residual resistivities of 21 crystals with 2 to 26% of vacancies or solutes. It gave 0.6 to 1.3 times the measured value, but 3.5 times for one nitride whose perfect crystal is unstable. It put in the right order all ten pairs that differ only in amount, and whose measured values differ by over 20%. None had interstitials or exchanged atoms, and none was of NiAl, TiN, Ru, Mo, Rh or Ir.", "results": {"r²SCAN": {"the residual resistivity, in µΩ·cm": 88.1, "the same from each cell alone, µΩ·cm": [89.1, 88.8, 86.3], "the same from η of 0.2 to 0.6 eV, µΩ·cm": 88.8, "the same for the perfect crystal, which should give zero, µΩ·cm": 0.2, "states at the Fermi level, per eV and atom": 0.43, "the perfect crystal's states there": 0.29, "energy over the perfect crystal, eV per atom": 0.145}, "PBEsol": {"the residual resistivity, in µΩ·cm": 89.0, "the same from each cell alone, µΩ·cm": [90.1, 90.0, 87.0], "the same from η of 0.2 to 0.6 eV, µΩ·cm": 89.8, "the same for the perfect crystal, which should give zero, µΩ·cm": 0.3, "states at the Fermi level, per eV and atom": 0.47, "the perfect crystal's states there": 0.31, "energy over the perfect crystal, eV per atom": 0.134}, "LDA": {"the residual resistivity, in µΩ·cm": 91.1, "the same from each cell alone, µΩ·cm": [92.1, 92.0, 89.1], "the same from η of 0.2 to 0.6 eV, µΩ·cm": 91.8, "the same for the perfect crystal, which should give zero, µΩ·cm": 0.3, "states at the Fermi level, per eV and atom": 0.48, "the perfect crystal's states there": 0.31, "energy over the perfect crystal, eV per atom": 0.14}}, "the methods' range, as % of their mean": 3, "each element's rough share of the states at the Fermi level within the atoms' spheres, in r²SCAN, %": {"Sc": 73, "Al": 27}, "the relaxed cells, in PBEsol": {"density, g/cm³": 3.01, "the perfect crystal's density, g/cm³": 3.09, "swelling over the perfect crystal with as many sites, % by volume (unsure by 0.5 points or more)": 2.4, "the largest principal strain of any cell against the perfect crystal, at equal volumes, % (unsure by up to 2 points)": 0.3, "rms move of the atoms from their sites, Å": 0.07, "shortest and typical distance from an atom of the first element to the nearest of the second, Å": {"Sc–Sc": [2.86, 3.03], "Sc–Al": [2.79, 2.85], "Al–Al": [2.71, 2.85]}}, "the first cell": {"vectors, Å": [[0.007, 8.199, -12.312], [0.0, 12.324, 8.225], [16.483, 0.004, -0.007]], "atoms, Å": [["Al", 16.49, 20.52, -4.09], ["Al", 0.01, 10.26, -10.24], ["Al", 2.01, 8.23, -10.24], ["Al", 2.03, 2.08, 0.01], ["Al", 16.47, 6.16, -2.05], ["Al", 2.07, 4.15, -2.07], ["Al", 2.09, 6.15, -4.15], ["Al", 0.0, 6.1, 2.07], ["Al", 2.05, 4.1, 2.05], ["Al", 2.07, 6.12, 0.01], ["Al", 0.01, 10.26, -6.2], ["Al", 2.07, 8.17, -6.18], ["Al", 2.04, 10.24, -8.21], ["Al", 16.48, 10.25, -2.03], ["Al", 2.07, 10.23, -4.13], ["Al", 0.01, 10.31, 2.06], ["Al", 2.04, 8.21, 1.98], ["Al", 2.06, 10.3, 0.03], ["Al", 0.04, 10.3, 6.17], ["Al", 2.04, 16.3, -6.13], ["Al", 2.09, 10.32, 4.07], ["Al", 0.02, 12.29, -8.2], ["Al", 0.01, 14.35, -6.18], ["Al", 2.03, 12.3, -6.2], ["Al", 2.01, 14.28, -8.22], ["Al", 0.05, 14.36, -2.03], ["Al", 2.13, 12.31, -2.02], ["Al", 2.07, 14.35, -4.1], ["Al", 0.03, 14.39, 2.06], ["Al", 2.07, 12.33, 2.03], ["Al", 0.01, 2.04, -2.01], ["Al", 2.03, 12.37, 6.24], ["Al", 2.05, 14.46, 4.13], ["Al", 16.49, 18.51, -2.05], ["Al", 2.11, 16.45, -1.99], ["Al", 2.04, 18.54, -3.98], ["Al", 16.48, 6.14, -6.14], ["Al", 2.06, 4.16, -6.14], ["Al", 2.07, 6.09, -8.21], ["Al", 4.11, 10.32, -10.27], ["Al", 6.16, 8.22, -10.28], ["Al", 6.14, 2.09, -0.02], ["Al", 4.13, 4.19, -4.11], ["Al", 4.14, 6.14, -2.05], ["Al", 6.14, 4.13, -2.08], ["Al", 6.18, 6.12, -4.09], ["Al", 4.11, 4.08, -0.04], ["Al", 4.12, 6.08, 2.0], ["Al", 6.16, 4.11, 2.0], ["Al", 6.16, 6.14, -0.03], ["Al", 4.12, 8.19, -8.3], ["Al", 4.11, 10.21, -6.22], ["Al", 6.2, 8.24, -6.17], ["Al", 6.13, 10.25, -8.22], ["Al", 4.14, 10.31, -2.02], ["Al", 6.14, 8.21, -1.98], ["Al", 6.2, 10.28, -4.09], ["Al", 4.1, 10.34, 2.06], ["Al", 6.22, 8.23, 2.04], ["Al", 6.18, 10.31, 0.03], ["Al", 6.13, 16.4, -6.11], ["Al", 4.13, 14.39, -6.12], ["Al", 6.18, 12.31, -6.15], ["Al", 6.21, 6.18, 4.11], ["Al", 4.17, 14.37, -2.08], ["Al", 6.17, 12.32, -2.05], ["Al", 6.17, 14.38, -4.1], ["Al", 4.18, 12.31, 0.03], ["Al", 4.16, 14.51, 2.12], ["Al", 6.19, 12.35, 2.09], ["Al", 6.11, 14.34, 0.02], ["Al", 4.1, 2.14, -2.06], ["Al", 6.13, 12.32, 6.18], ["Al", 6.18, 14.41, 4.14], ["Al", 4.08, 16.42, -4.01], ["Al", 4.12, 18.46, -2.04], ["Al", 6.18, 16.41, -2.09], ["Al", 6.16, 18.47, -4.1], ["Al", 4.28, 16.45, -0.04], ["Al", 6.22, 4.1, -6.11], ["Al", 6.21, 6.12, -8.28], ["Al", 8.24, 10.29, -10.29], ["Al", 10.31, 8.23, -10.26], ["Al", 10.33, 2.05, 0.0], ["Al", 8.25, 6.14, -1.97], ["Al", 10.34, 4.1, -2.05], ["Al", 10.33, 6.16, -4.09], ["Al", 10.3, 4.1, 2.03], ["Al", 10.34, 6.17, -0.02], ["Al", 8.2, 10.24, -6.12], ["Al", 10.31, 10.24, -8.24], ["Al", 8.22, 10.29, -1.99], ["Al", 10.31, 8.21, -2.0], ["Al", 10.27, 10.22, -4.03], ["Al", 8.22, 8.26, -0.05], ["Al", 8.27, 10.24, 2.08], ["Al", 10.33, 8.24, 2.05], ["Al", 10.3, 10.24, 0.04], ["Al", 8.24, 10.29, 6.18], ["Al", 10.35, 16.42, -6.16], ["Al", 10.33, 10.27, 4.11], ["Al", 8.23, 14.36, -6.15], ["Al", 10.32, 12.29, -6.16], ["Al", 10.34, 14.36, -8.21], ["Al", 8.24, 14.34, -2.07], ["Al", 10.28, 12.29, -2.01], ["Al", 10.32, 14.34, -4.1], ["Al", 8.25, 14.37, 2.09], ["Al", 10.32, 12.31, 2.07], ["Al", 10.32, 14.36, 0.01], ["Al", 8.24, 2.05, -2.06], ["Al", 10.33, 12.32, 6.17], ["Al", 10.33, 14.38, 4.11], ["Al", 8.2, 18.46, -2.05], ["Al", 10.29, 16.37, -2.03], ["Al", 10.3, 18.5, -4.08], ["Al", 8.24, 6.15, -6.16], ["Al", 10.33, 4.11, -6.15], ["Al", 12.37, 10.27, -10.29], ["Al", 14.49, 8.21, -10.31], ["Al", 14.47, 2.03, -0.01], ["Al", 12.37, 6.15, -2.03], ["Al", 14.43, 4.1, -2.04], ["Al", 14.4, 6.14, -4.11], ["Al", 12.35, 6.14, 2.08], ["Al", 14.45, 4.11, 2.08], ["Al", 14.41, 6.13, 0.01], ["Al", 12.39, 10.26, -6.15], ["Al", 14.4, 8.2, -6.16], ["Al", 14.48, 10.29, -8.21], ["Al", 12.36, 10.26, -2.0], ["Al", 14.44, 8.21, -2.02], ["Al", 14.43, 10.3, -4.1], ["Al", 12.36, 10.26, 2.08], ["Al", 14.39, 8.2, 2.16], ["Al", 14.4, 10.28, 0.03], ["Al", 12.3, 8.2, 4.08], ["Al", 12.35, 10.29, 6.13], ["Al", 14.42, 10.29, 4.07], ["Al", 12.34, 14.37, -6.18], ["Al", 14.45, 12.27, -6.18], ["Al", 14.44, 14.32, -8.21], ["Al", 12.35, 14.33, -2.07], ["Al", 14.42, 12.29, -2.05], ["Al", 12.37, 14.37, 2.07], ["Al", 14.42, 12.34, 2.08], ["Al", 14.43, 14.35, -0.01], ["Al", 12.39, 2.04, -2.04], ["Al", 14.45, 12.3, 6.18], ["Al", 14.43, 14.36, 4.13], ["Al", 12.41, 18.49, -2.05], ["Al", 14.44, 16.43, -2.1], ["Al", 14.45, 18.47, -4.13], ["Al", 12.35, 6.16, -6.16], ["Al", 14.4, 4.1, -6.14], ["Al", 14.39, 6.15, -8.2], ["Sc", 16.42, 4.11, -4.1], ["Sc", 16.44, 4.13, -0.02], ["Sc", 16.43, 8.15, -8.17], ["Sc", 16.4, 8.21, -4.13], ["Sc", 2.09, 8.21, -2.01], ["Sc", 16.39, 8.21, 0.07], ["Sc", 0.11, 8.24, 4.0], ["Sc", 0.07, 12.24, -4.09], ["Sc", 16.43, 12.31, 0.02], ["Sc", 2.25, 14.41, 0.02], ["Sc", 0.03, 12.36, 4.11], ["Sc", 0.08, 16.44, -4.06], ["Sc", 16.38, 16.45, 0.02], ["Sc", 4.12, 8.28, -12.25], ["Sc", 4.17, 8.27, -4.13], ["Sc", 4.14, 8.23, 0.08], ["Sc", 4.01, 8.11, 4.02], ["Sc", 3.97, 10.18, 6.28], ["Sc", 6.14, 10.24, 4.13], ["Sc", 4.14, 12.34, -8.18], ["Sc", 4.13, 12.27, -4.17], ["Sc", 4.07, 12.41, 4.13], ["Sc", 4.21, 6.15, -6.27], ["Sc", 8.25, 0.03, -0.01], ["Sc", 8.31, 4.08, -4.07], ["Sc", 8.28, 4.03, -0.05], ["Sc", 8.27, 6.22, 1.94], ["Sc", 8.16, 8.27, -8.29], ["Sc", 10.3, 8.22, -6.13], ["Sc", 8.19, 8.2, -3.97], ["Sc", 8.29, 8.21, 4.18], ["Sc", 8.24, 12.28, -8.16], ["Sc", 8.25, 12.32, -4.12], ["Sc", 8.26, 12.36, 0.04], ["Sc", 8.29, 12.38, 4.14], ["Sc", 8.29, 16.41, -4.09], ["Sc", 8.23, 16.32, 0.0], ["Sc", 10.31, 6.13, -8.24], ["Sc", 12.36, 0.03, 0.01], ["Sc", 12.38, 4.08, -4.06], ["Sc", 12.39, 4.08, -0.01], ["Sc", 12.47, 8.27, -8.27], ["Sc", 12.44, 8.24, -4.03], ["Sc", 12.43, 8.21, 0.01], ["Sc", 14.39, 16.45, -6.29], ["Sc", 12.35, 12.25, -8.24], ["Sc", 12.29, 12.22, -4.06], ["Sc", 14.42, 14.32, -4.15], ["Sc", 12.36, 12.33, 0.02], ["Sc", 12.36, 12.36, 4.1], ["Sc", 12.28, 16.46, -4.04], ["Sc", 12.43, 16.35, -0.02]]}, "run_times": ["relaxations with the learned potential PET-MAD, and not DFT, 4 runs (208 atoms): 39 to 47 s each on 4 vCPUs (AMD EPYC).", "PBEsol relaxation, in VASP, 4 runs (208 atoms): 578 to 2,242 s each on 32 vCPUs (AMD EPYC).", "r²SCAN single point with optical matrix elements, in VASP, 6 runs (208 atoms): 1,529 to 4,079 s each on 32 vCPUs (AMD EPYC).", "PBEsol single point with optical matrix elements, in VASP, 6 runs (208 atoms): 1,026 to 2,054 s each on 32 vCPUs (AMD EPYC, Intel Xeon).", "LDA single point with optical matrix elements, in VASP, 6 runs (208 atoms): 1,288 to 2,258 s each on 32 vCPUs (AMD EPYC, Intel Xeon)."]}